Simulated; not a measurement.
{"formula": "Sc5NpN6", "space_group": "C2/m", "property": "Bader charges", "method": {"name": "r²SCAN, with Bader's analysis of the density", "program": "our DFT code", "known_error": "In our tests on over 100 crystals, our DFT code's and VASP's mean charges of an element differed by 0.01 e in the median, and by about 0.3 e at most, in perchlorates, where our DFT code's match a calculation with all the electrons."}, "notes": ["A Bader charge is not an oxidation state: in a salt it's usually smaller, and in an alloy it also counts how the atoms share the space.", "Our own script averages the atoms' charges, and gives any maximum of the density on a bond between two like atoms of a non-metal or metalloid to those atoms.", "Electrons between the atoms, as in an electride, count as an atom's unless the density has a maximum there.", "The values leave out spin–orbit coupling.", "The remaining notes are on the crystal's structure and ground state.", "A partly filled 5f shell has several states in r²SCAN, and a calculation can end in one that is up to 0.1 eV per atom above the lowest, with another gap and another ranking of the magnetic orders. In our tests, r²SCAN's volumes for metals with moments on uranium, plutonium or americium ran from 6% too small to 15% too large.", "The ground state's moments on neptunium are the spins alone, without the orbital moments that spin–orbit coupling brings. The real moments on neptunium, and their order, may be quite different, and in many such metals they vanish.", "DFT can miss strong correlation in the 5f bands of neptunium, so the real states at the Fermi level may be quite different.", "r²SCAN can give a metal moments that are too large, or that the real one lacks, and can choose the wrong order."], "structure": {"cell": {"a": 5.611, "b": 9.73, "c": 5.604, "beta": 109.37}, "sites": [["Sc", "2a", 0, 0, 0], ["Sc", "4g", 0, 0.3298, 0], ["Sc", "4h", 0, 0.1661, 0.5], ["Np", "2d", 0, 0.5, 0.5], ["N", "4i", 0.2456, 0, 0.7512], ["N", "8j", 0.2538, 0.3308, 0.7537]], "relaxed_in": "r²SCAN", "starting_structure": "a calculated one from the Alexandria database"}, "values": {"mean_charges_e": {"Sc": 1.84, "Np": 1.98, "N": -1.86}, "mean_basin_volumes_Å3": {"Sc": 9.0, "Np": 15.9, "N": 13.9}}, "ground_state": {"method": "r²SCAN", "program": "our DFT code", "energy_above_hull_meV_per_atom": 32, "magnetic_order": "antiferromagnetic"}, "run_times": {"this_property": ["Our DFT code, r²SCAN single point with Bader charges (24 atoms, 300 k-points, spin-polarised): 3.3 min on 16 vCPUs (Intel Xeon)."]}}